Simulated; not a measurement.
{"formula": "SrSbAs", "space_group": "Pm", "property": "plasma frequency and Fermi velocity", "method": {"name": "r²SCAN+rVV10", "program": "The DFT code and BoltzTraP2 26.3.1", "known_error": "In our tests on 28 metals, its plasma frequencies missed the measured ones by 13% in the median and were mostly too high, most of all in the magnets Fe and FeSn, at 1.7 and 2.6 times the measured."}, "caution": "Some of these results are doubtful; see the notes after them.", "structure": {"cell": {"a": 4.785, "b": 4.055, "c": 9.024, "beta": 99.79}, "sites": [["Sr", "1a", 0, 0, 0], ["Sr", "1b", 0.1974, 0.5, 0.4399], ["Sb", "1a", 0.4297, 0, 0.7403], ["Sb", "1b", 0.5484, 0.5, 0.1302], ["As", "1a", 0.6671, 0, 0.3335], ["As", "1b", 0.7819, 0.5, 0.7015]], "relaxed_in": "r²SCAN+rVV10", "starting_structure": "a calculated one from the Alexandria database"}, "values": {"plasma_frequency_eV": null, "rms_fermi_velocity_1e5_m_per_s": null, "resistivity_times_mean_free_path_1e-16_ohm_m2": null}, "ground_state": {"method": "r²SCAN+rVV10", "program": "dft", "energy_above_hull_meV_per_atom": 37, "magnetic_order": "none"}, "notes_on_the_results": {"notes": ["The sums over the Fermi surface are at 300 K, without spin–orbit coupling. The plasma frequency is Drude's, unscreened. All electrons are taken to have one mean free path λ, which isn't calculated. Correlations that make electrons heavier are left out. The figures below failed a check, so they are only a guide, and aren't given as values.", "The plasma frequency is 0.40 eV along b, 0.35 at 4° from a and 0.23 at 4° from the normal to the ab plane, with a root mean square of 0.34. The root-mean-square velocity is 3.91 × 10⁵ m/s. On their own k-mesh, these sums have 0.008 states per eV and atom at the Fermi level.", "The resistivity times λ is 1400 × 10⁻¹⁶ Ω m² along b, 1600 at 4° from a and 3200 at 4° from the normal to the ab plane, with a harmonic mean of 1800. A product of over 999 isn't given as a value, since it is only rough, and the k-mesh's noise can make it far too low.", "With under 0.02 states per eV and atom at the Fermi level the sums are unsure, since the k-meshes may miss or misjudge such small pockets of carriers.", "These figures aren't quite converged: between the two densest k-meshes that were used, the lowest, the middle and the highest plasma frequency differ by 0.01, 0.02 and 0.01 eV, and their root mean square by 4%.", "A check of the slopes at some points suggests that the interpolation makes the plasma frequency about 4% too low.", "The remaining notes are on the crystal's structure and ground state.", "The crystal lies 37 meV per atom above another structure of this formula, one from Alexandria in space group P2_1/m.", "The ground state's bands, in r²SCAN+rVV10, touch or overlap only slightly, and that functional can close a real gap."]}, "run_times": {"this_property": ["r²SCAN+rVV10 single point with band energies, 17 runs (6 atoms, 144 k-points): from 7 s (bands at 320 k-points) to 75 s (bands at 2,819 k-points) on 16 vCPUs, summing to 11 min.", "BoltzTraP2, band interpolation and Boltzmann transport, 4 runs (6 atoms, 3 bands): from 1 s (130 irreducible k-points) to 25 s (2,436 irreducible k-points) on 4 vCPUs (AMD EPYC), summing to 33 s.", "BoltzTraP2, band interpolation and Boltzmann transport, 2 runs (6 atoms, 3 bands): 90 s (6,676 irreducible k-points) and 11 min (14,098 irreducible k-points) on 32 vCPUs.", "Together these used 9.7 vCPU-hours."]}}